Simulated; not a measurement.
{"material": "amorphous As₂₉Te₇₁", "nominal_atomic_percent": {"As": 29.0, "Te": 71.0}, "how_its_cells_were_made": "A learned potential (a NEP) cooled 6 melts of about 100 atoms (starting temperature 1200 K) at 0.7 K/ps, under 0.3 GPa, and another, PET-MAD, annealed them. VASP, in r²SCAN+rVV10 without spin, then relaxed each glass's atoms and volume at 0 K. The melts were cooled under a load, which was chosen to bring six trial glasses near their measured densities. So fast a quench leaves more disorder than a real glass has, and the composition may really crystallise or unmix.", "cells": 6, "density": {"method": "The volume that VASP's r²SCAN+rVV10 gave after the learned potential's quench.", "known_error": "It was about 4% under the measured density in 32 chalcogenide glasses and films.", "g_per_cm3": 5.49}, "thermal_conductivity": {"method": "Calculated by the harmonic theory of Allen and Feldman, in r²SCAN+rVV10 without spin, by our plane-wave PAW DFT code. That relaxed each cell's atoms again at its volume, to 0.003 eV/Å, and found its force constants by perturbation theory, at 300 eV and Γ. They were interpolated to 4×4×4 wavevectors, with the long-ranged forces of the Born charges. Those forces are left out in cells 1, 2, 3 and 6, where the filled and empty levels at that k-point, which may be a defect's, lie within 0.5 eV, and the levels there are smeared by 0.05 eV. A mode's diffusivity sums its couplings to the others by the heat flux, and we gave that sum's delta function a Gaussian's standard deviation of 0.26 to 0.29 meV, which is four spacings of the lower half of the modes. The modes have Bose–Einstein statistics, and the structure is frozen at every temperature. Anharmonicity, the long free paths of sound waves, any electrons' heat and a film's interfaces are left out.", "known_error": "It usually reads low, and it failed its check on changes. For about 35 chalcogenide glasses and films at room temperature, it gave a median of about 0.75 of the measured value, and 0.6 to 1.15 for eight in ten. Most bulk selenides read about 0.7, as did Ge₂Sb₂Te₅, the best-measured film, while one laboratory's films and two Te-rich glasses mostly read high. It followed the changes among bulk Ge–Ga–Se glasses, but among like tellurides it did worse than assuming none. Other temperatures are unchecked, and many such glasses soften or crystallise below 600 K.", "numerical_tests": "In tests on about ten chalcogenide cells, another k-point moved the value at 300 K by up to 4%, and the recommended 500 eV by about 1% at most. Leaving out the Born charges' forces lowered it by 2 to 6%. VASP's force constants, with our own sum, gave 7% more in one cell. Twice the atoms moved GeSe₂'s by −1 ± 3%.", "cautions": ["Some of these results are doubtful; see the notes after them."], "at_300_k_w_per_m_k": 0.132, "its_standard_error_over_the_cells": 0.002, "by_cell_at_300_k_w_per_m_k": {"1": 0.136, "2": 0.132, "3": 0.138, "4": 0.129, "5": 0.135, "6": 0.124}, "thermal_diffusivity_at_300_k_mm2_per_s": 0.112, "by_temperature_w_per_m_k": {"100 K": 0.126, "150 K": 0.13, "200 K": 0.131, "250 K": 0.132, "300 K": 0.132, "400 K": 0.133, "500 K": 0.133, "600 K": 0.133}, "notes_on_the_results": {"cautions": ["In cells 1, 2 and 6, some interpolated modes away from Γ are imaginary, and are left out."]}}, "minimum_thermal_conductivity": {"method": "Cahill and Pohl's formula, for comparison, with the speeds of sound from Voigt's averages of VASP's r²SCAN+rVV10 elastic constants. For those a learned potential proposed how the ions follow a strain.", "known_error": "It reads high. For about 35 chalcogenides, the value at 300 K was a median 1.3 times the measured one, and 1.1 to 2.1 for eight in ten. Such cells' Young's moduli average about 14% under the measured ones, so the speeds are probably a little low.", "longitudinal_and_transverse_speeds_km_per_s": [2.14, 1.13], "at_300_k_w_per_m_k": 0.23, "at_high_temperature_w_per_m_k": 0.23}, "thermodynamics": {"method": "Our harmonic sums over the same r²SCAN+rVV10 modes of our DFT code, at constant volume.", "known_error": "They weren't checked against measurements. They leave out anharmonicity, expansion, the glass transition and the configurational entropy.", "heat_capacity_j_per_g_k": {"100 K": 0.179, "150 K": 0.2, "200 K": 0.209, "250 K": 0.213, "300 K": 0.216, "400 K": 0.218, "500 K": 0.22, "600 K": 0.22}, "vibrational_entropy_at_300_k_j_per_k_and_mole_of_atoms": 48.7, "zero_point_energy_mev_per_atom": 19.1}, "vibrations": {"method": "Our sums over the same harmonic r²SCAN+rVV10 modes and Allen–Feldman diffusivities of our DFT code, with the cells pooled. A participation ratio is 1 where all atoms share a mode's energy equally.", "known_error": "They weren't checked against measurements. In four cells of various glasses, VASP's wavenumbers agreed within about 5 cm⁻¹ (root mean square). So small a cell describes the lowest band poorly, and overstates a localised mode's participation ratio.", "columns": ["per cent of the modes", "their mean diffusivity in mm²/s", "per cent of the conductivity at 300 K", "their mean participation ratio at Γ", "per cent of the infrared intensity at Γ, by the Born charges of cells 4 and 5"], "by_wavenumber_per_cm": {"0 to 20": [4.1, 0.429, 16.3, 0.41, 2.4], "20 to 40": [13.2, 0.25, 30.5, 0.46, 6.2], "40 to 60": [15.4, 0.169, 24.0, 0.46, 10.8], "60 to 80": [15.0, 0.118, 16.1, 0.42, 14.7], "80 to 100": [10.4, 0.068, 6.4, 0.29, 14.0], "100 to 120": [5.7, 0.036, 1.8, 0.16, 9.9], "120 to 140": [4.3, 0.023, 0.9, 0.11, 10.8], "140 to 160": [6.9, 0.025, 1.5, 0.12, 12.2], "160 to 180": [6.9, 0.016, 1.0, 0.1, 7.2], "180 to 200": [8.2, 0.016, 1.1, 0.1, 7.9], "200 to 220": [6.1, 0.007, 0.3, 0.07, 2.2], "220 to 240": [3.1, 0.002, 0.1, 0.04, 1.5], "240 to 260": [0.6, 0.0, 0.0, 0.03, 0.2]}}, "run_times": ["r²SCAN+rVV10 relaxation, perturbation theory and Allen–Feldman sums in our DFT code, 4 runs (97 to 103 atoms): 1,212 to 3,621 s each on 16 vCPUs (AMD EPYC).", "r²SCAN+rVV10 relaxation, perturbation theory with a field and Allen–Feldman sums in our DFT code, 2 runs (97 to 103 atoms): 1,289 to 3,734 s each on 16 vCPUs (AMD EPYC)."]}